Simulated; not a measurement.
{"material": "amorphous Sb₂₃Ge₆In₆Te₆₅", "family": "selector and phase-change alloys", "design": {"base": "Te", "second": "Ge", "second_percent": 6, "third": "Sb", "third_percent": 23, "fourth": "In", "fourth_percent": 6}, "nominal_atomic_percent": {"Ge": 6.0, "In": 6.0, "Sb": 23.0, "Te": 65.0}, "method": "A learned potential (a NEP) cooled 6 melts of about 100 atoms (starting temperature 1200 K) at 0.7 to 6.3 K/ps, under 0.3 GPa, and another, PET-MAD, annealed them. r²SCAN+rVV10 then relaxed each glass's atoms and volume at 0 K. The melts were cooled under a load, which was chosen to bring six trial glasses near their measured densities. So fast a quench leaves more disorder than a real glass has, and the composition may really crystallise or unmix. VASP then calculated the cells in r²SCAN+rVV10 at one k-point, without spin. A cell counts as relaxed if no force is over 0.15 eV/Å. A learned potential proposes how the ions follow a strain or a field, and directions in which it slides are pinned. That can leave one cell's modulus a fifth too high. The moduli are Voigt's averages, an upper bound. Neighbours are counted within 0.4 Å of the sum of their covalent radii but not across four-membered rings, and their means are over the atoms. The mean bond length averages each kind of bond's median. The formation energy is from the elements' crystals and molecules, whose runs had their own cutoff and k-meshes, with no correction. The electrons' responses are plain r²SCAN's. The spectrum is of independent electrons on a finer mesh, with the empty bands raised by HSE06's shift. Tauc's line is fitted where α is 100,000 to 400,000 per cm. The index is at 1550 nm, from that spectrum alone. The index leaves out the defects' absorption, below the Tauc gap or under 0.25 eV in r²SCAN. A nearly gapless cell's index can be a fifth from the others'.", "check_against_measurements": {"summary": "Against measurements on chalcogenide films and glasses, this method's mean error, and its root-mean-square error in a change, were: density 3% low and 4% (32 cases, and 1 with no value); Young's modulus 14% low and 20% (32 cases); index 7% high and 11% (18 cases); dielectric constant κ 4% high and 24% (8 cases, and 2 with no value); Tauc gap 22% low and 29% (27 cases). Over amorphous materials of all sorts, they were 1% high and 2% for 50 bond lengths, and 1% high and 13% for 53 coordination numbers. Between like materials the Tauc gap did no better than predicting no change. There were too few cases to judge dielectric constant κ. No formation energy or thermal conductivity was compared.", "properties": {"density": {"bar": "met", "least_change_taken_as_resolved": "10%"}, "Young's modulus": {"bar": "missed, with an error in a change of 20%, against a bar of 13% and 44% for predicting no change", "least_change_taken_as_resolved": "22%"}, "refractive index": {"bar": "missed, with an error in a change of 11%, against a bar of 3.5% and 22% for predicting no change", "least_change_taken_as_resolved": "13%"}, "mean bond length": {"bar": "missed, with an error in a change of 2.7% among films, against a bar of 2% and 22% for predicting no change", "least_change_taken_as_resolved": "4%"}, "mean coordination number": {"bar": "missed, with an error in a change of 13% (15% among films), against a bar of 10% and 69% for predicting no change", "least_change_taken_as_resolved": "17%"}}, "failed": {"Tauc gap, between like materials": "an error in a change of 29%, against a bar of 9% and 24% for predicting no change"}}, "remarks": ["Tauc's line is fitted to the cells' mean r²SCAN spectrum of independent electrons, raised by that much, where α is 100,000 to 400,000 cm⁻¹."], "density_g_per_cm3": {"mean": 5.768, "standard_error": 0.014, "cells": 6}, "youngs_modulus_gpa": {"mean": 22.619, "standard_error": 0.517, "cells": 6}, "refractive_index": {"mean": 4.8, "standard_error": 0.067, "cells": 4}, "tauc_gap_ev": {"mean": 0.695, "standard_error": 0.024, "cells": 4}, "mean_coordination": {"mean": 2.78, "standard_error": 0.04, "cells": 6}, "mean_bond_length_angstrom": {"mean": 2.863, "standard_error": 0.005, "cells": 6}, "formation_energy_ev_per_atom": {"mean": -0.032, "standard_error": 0.002, "cells": 6}, "reuss_lower_bound_on_youngs_modulus_gpa": 20.211, "neighbours": {"Ge": {"Ge": {"number": 0.056, "median_distance_angstrom": 2.567}, "Sb": {"number": 0.111, "median_distance_angstrom": 2.751}, "Te": {"number": 3.5, "median_distance_angstrom": 2.656}}, "In": {"Te": {"number": 4.167, "median_distance_angstrom": 2.854}}, "Sb": {"Ge": {"number": 0.029, "median_distance_angstrom": 2.751}, "Sb": {"number": 0.043, "median_distance_angstrom": 2.959}, "Te": {"number": 3.254, "median_distance_angstrom": 2.916}}, "Te": {"Ge": {"number": 0.323, "median_distance_angstrom": 2.656}, "In": {"number": 0.385, "median_distance_angstrom": 2.854}, "Sb": {"number": 1.151, "median_distance_angstrom": 2.916}, "Te": {"number": 0.518, "median_distance_angstrom": 2.904}}}, "spectrum": {"note": "Near and below the gap it includes the defect states that so fast a quench leaves.", "photon_energy_ev": [0.2, 0.7, 1.2, 1.7, 2.2, 2.7, 3.2, 3.7], "epsilon_2": [0.0, 1.641, 9.591, 18.001, 22.159, 20.945, 17.522, 13.672]}, "notes_on_the_results": {"remarks": ["3 of the 6 melts showed Bragg peaks at first, and ended amorphous only when cooled again, faster.", "Cell 1 gave no response to a field. Its Born charges missed their sum rule by over 0.1 e an atom, as a stalled run's can, and it is left out.", "Cell 3 gave no response to a field. Its Born charges missed their sum rule by over 0.1 e an atom, as a stalled run's can, and it is left out.", "Cell 4 gave no response to a field. The electrons didn't reach self-consistency.", "HSE06's highest filled and lowest empty levels at Γ, which may be a defect's, lie 0.84, 0.64, 0.67, 0.77 eV apart in the cells. It puts the six levels on each side of the gap 0.28 eV further apart, on average, than r²SCAN does.", "The cells' own indices are 4.683, 4.984, 4.800, 4.733, and those cells' mean density is 5.780 g/cm³.", "These cells' mean spectrum absorbs at the index's wavelength (α is about 20,000 cm⁻¹), so that figure is the real part."]}, "run_times": ["melt and quench on a learned NEP in LAMMPS, and an anneal on PET-MAD-S 1.6, 6 runs (97 to 103 atoms): 993 to 1,352 s each on 4 vCPUs (AMD EPYC).", "r²SCAN+rVV10 relaxation in VASP, 6 runs (97 to 103 atoms): 611 to 2,704 s each on 16 vCPUs (AMD EPYC, Intel Xeon).", "r²SCAN response to a field in VASP, 3 runs (97 to 103 atoms): 3,047 to 6,725 s each on 16 vCPUs (AMD EPYC, Intel Xeon).", "r²SCAN+rVV10 elastic constants in VASP, 6 runs (97 to 103 atoms): 1,007 to 2,270 s each on 16 vCPUs (AMD EPYC, Intel Xeon).", "HSE06 levels in VASP, 4 runs (97 to 103 atoms): 184 to 245 s each on 16 vCPUs (AMD EPYC, Intel Xeon).", "r²SCAN optical spectrum in VASP, 4 runs (97 to 103 atoms): 509 to 975 s each on 16 vCPUs (AMD EPYC, Intel Xeon).", "r²SCAN+rVV10 force constants in VASP (103 atoms): 616 s on 16 vCPUs (AMD EPYC).", "r²SCAN response to a field in VASP, with no result: 9,258 s on 16 vCPUs (AMD EPYC)."]}